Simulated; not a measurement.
{"formula": "Ho3CuSiS7", "space_group": "P6_3", "property": "orbital make-up of the electronic states", "method": {"name": "r²SCAN, with Löwdin's projections of the states", "program": "our DFT code", "known_error": "In our tests on 61 crystals, our DFT code and VASP agreed within 0.05 eV on a centre and 1 point on a share nine times in ten, but another choice of orbitals often changes a share by 10 to 60% of itself, and typically moves a centre by 0.1 eV, or by 0.3 for an early metal's d and 0.7 for a metal's p."}, "notes": ["Our DFT code projects the states on free atoms' orbitals, made orthogonal by Löwdin's method, and our own script averages over energy, so counts and shares are approximate.", "A shell's centre is the mean energy of the middle 80% of its filled states, over all its element's atoms, and its marks are the means around their 10% and 90% points. Its count includes its share of the bonds, so a formally empty shell has one too.", "Energies are from the valence-band top, and states are counted down to −12 eV, or −17 for Ho 5d, Si 3p and S 3p. A shell may have gaps between its marks, so its centre is a mean and needn't be a level. Weight in a distant band can pull a mark far out, and the centre too.", "The shares of the highest filled and the lowest empty state are means over any states that are degenerate with them. Those within 0.3 eV can differ, since a flatter band nearby can outweigh that state.", "The rest of the states lies in shells that aren't named, such as most elements' outer s, or in no orbital, as between the atoms. Most metals' empty p shells aren't projected on, so their neighbours' counts and shares take in part of that weight.", "The d shell of Ho is wide enough to take in part of the neighbours' states, so its weight in the filled states can be too high.", "The remaining notes are on the crystal's structure and ground state.", "Ho is calculated as trivalent, with its 4f electrons held in the core, so their moment and levels are left out. Its PAW file is pslibrary's, regenerated with an added f projector that was set by agreement with VASP.", "r²SCAN puts Cu's and Ag's filled d levels too high, so such a compound's gap is typically 0.6 to 1.1 eV too narrow, and can close."], "values": {"filled_shells": {"Ho 5d": {"electrons_per_atom": 1.8, "centre_eV": null, "lower_mark_eV": null, "upper_mark_eV": -1.0}, "Cu 3d": {"electrons_per_atom": 9.7, "centre_eV": -1.83, "lower_mark_eV": -3.6, "upper_mark_eV": -0.4}, "Si 3p": {"electrons_per_atom": 2.2, "centre_eV": null, "lower_mark_eV": null, "upper_mark_eV": -3.0}, "S 3p": {"electrons_per_atom": 4.7, "centre_eV": -2.85, "lower_mark_eV": -5.1, "upper_mark_eV": -0.9}}, "shares_within_0.3_eV_of_the_valence_band_top_percent": {"S 3p": 59, "Cu 3d": 31, "Ho 5d": 7, "the rest": 3}, "shares_within_0.3_eV_of_the_conduction_band_bottom_percent": {"Ho 5d": 78, "S 3p": 6, "Si 3p": 2, "the rest": 14}, "shares_of_the_highest_filled_state_percent": {"S 3p": 65, "Cu 3d": 27, "Ho 5d": 4, "the rest": 3}, "shares_of_the_lowest_empty_state_percent": {"Ho 5d": 79, "S 3p": 4, "Si 3p": 3, "the rest": 14}}, "structure": {"cell": {"a": 9.817, "c": 5.685}, "sites": [["Ho", "6c", 0.1303, 0.3576, 0], ["Cu", "2a", 0, 0, 0.4515], ["Si", "2b", "1/3", "2/3", 0.5892], ["S", "2b", "1/3", "2/3", 0.2197], ["S", "6c", 0.0958, 0.2579, 0.4687], ["S", "6c", 0.1058, 0.5824, 0.7388]], "relaxed_in": "r²SCAN", "starting_structure": "a calculated one from the Materials Project"}, "ground_state": {"method": "r²SCAN", "program": "our DFT code", "energy_above_hull_meV_per_atom": 0, "magnetic_order_without_4f_moments": "none"}, "notes_on_the_results": {"notes": ["Part of Ho 5d lies far down, among the s bands, which pull its lower mark down to −12.3 eV, and can pull its centre too, which comes out at −3.92 eV, so neither is given as a value.", "Part of Si 3p lies far down, among the s bands, which pull its lower mark down to −13.1 eV, and can pull its centre too, which comes out at −7.41 eV, so neither is given as a value."]}, "run_times": {"this_property": ["Our DFT code, r²SCAN single point with density of states (24 atoms, 45 k-points, 490-point k-mesh for the density of states): 66 s on 16 vCPUs (AMD EPYC)."]}}